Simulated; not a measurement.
{"formula": "Ag3Au4Ge", "space_group": "I4/mmm", "property": "Bader charges", "method": {"name": "r²SCAN, with Bader's analysis of the density", "program": "our DFT code", "known_error": "In our tests on over 100 crystals, our DFT code's and VASP's mean charges of an element differed by 0.01 e in the median, and by about 0.3 e at most, in perchlorates, where our DFT code's match a calculation with all the electrons."}, "notes": ["A Bader charge is not an oxidation state: in a salt it's usually smaller, and in an alloy it also counts how the atoms share the space.", "Our own script averages the atoms' charges, and gives any maximum of the density on a bond between two like atoms of a non-metal or metalloid to those atoms.", "Electrons between the atoms, as in an electride, count as an atom's unless the density has a maximum there.", "The values leave out spin–orbit coupling."], "values": {"mean_charges_e": {"Ag": 0.23, "Au": -0.27, "Ge": 0.39}, "mean_basin_volumes_Å3": {"Ag": 15.8, "Au": 19.2, "Ge": 15.5}}, "structure": {"cell": {"a": 4.212, "c": 15.759}, "sites": [["Ag", "2a", 0, 0, 0], ["Ag", "4e", 0, 0, 0.2486], ["Au", "8g", 0, 0.5, 0.1239], ["Ge", "2b", 0, 0, 0.5]], "relaxed_in": "r²SCAN", "starting_structure": "a calculated one from the Alexandria database"}, "ground_state": {"method": "r²SCAN", "program": "our DFT code", "energy_above_hull_meV_per_atom": 84, "magnetic_order": "none"}, "notes_on_the_results": {"notes": ["The remaining notes are on the crystal's structure and ground state.", "The crystal's relaxation began in space group Immm with 8 atoms in the primitive cell, and ended within 0.03 Å of the higher symmetry of space group I4/mmm."]}, "run_times": {"this_property": ["Our DFT code, r²SCAN single point with Bader charges (8 atoms, 720 k-points): 56 s on 16 vCPUs (Intel Xeon)."]}}